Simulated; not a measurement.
{"formula": "Al8BC5", "space_group": "R-3m", "property": "optical response and colour of a metal", "method": {"name": "r²SCAN", "program": "dft", "known_error": "In our tests on 21 metals, its reflectance near 633 nm missed the measured one by 4 percentage points in the median, but by 19 to 28 in copper, TiN and AuAl₂, and in an earlier test by 38 in VN."}, "notes": ["The spectrum is that of independent particles, without local fields or spin–orbit coupling. The free electrons' damping isn't calculated, but taken as 0.1 eV. The transitions between bands are smeared by 0.1 eV, and their lifetimes, which would smooth peaks and dips, are left out.", "A reflectance is a flat surface's at normal incidence, and the colour is that of its mirror reflection in daylight. They and ε are means over polarisations. The film is free-standing and has that mean ε, and the sunlight is AM1.5G. The sphere is far smaller than the wavelength, and a value for a range is a mean over photon energy. The dip is the lowest clear local minimum from 390 to 750 nm, and its place is only rough.", "The lowest plasmon is taken as the first energy at which ε₁ rises through zero with an ε₂ under 2, or under 5 if that zero is sharp. The strongest peak of energy loss can lie far higher."], "values": {"unscreened_plasma_energy_of_free_electrons_eV": 2.53, "least_unscreened_plasma_energy_over_polarisations_eV": 0.68, "polarisation_of_plasmon_and_onset": "across c", "lowest_plasmon_eV": 1.64, "interband_onset_eV": null, "width_of_clear_window_above_plasmon_eV": 0.0, "reflectance_percent": {"450 nm": 21, "550 nm": 15, "633 nm": 12, "650 nm": 12}, "permittivity_at_633_nm": {"ε1": 4.2, "ε2": 0.85}, "dip_in_reflectance": {"wavelength_nm": 670, "reflectance_percent": 11}, "interband_ε2": {"0.5 eV": 14, "0.75 eV": 14, "1 eV": 7.0, "1.25 eV": 3.5, "1.5 eV": 1.9, "2 eV": 0.75, "3 eV": 0.43, "5 eV": 13}, "colour_CIELAB": {"L*": 46, "a*": -1, "b*": -12, "C*": 12}, "sunlight_absorbed_by_an_opaque_piece_percent": 69, "daylight_through_a_10_nm_film_percent": 89, "width_of_hyperbolic_range_eV": 0.22, "absorption_of_a_small_sphere_in_water_um2_per_um3": {"400 to 700 nm": 2.3, "700 to 1350 nm": 17}, "mean_interband_ε2_from_800_to_2500_nm": 7.7}, "structure": {"cell": {"a": 3.365, "c": 50.509}, "sites": [["Al", "6c", 0, 0, 0.0658], ["Al", "6c", 0, 0, 0.147], ["Al", "6c", 0, 0, 0.3547], ["Al", "6c", 0, 0, 0.4355], ["B", "3a", 0, 0, 0], ["C", "3b", 0, 0, 0.5], ["C", "6c", 0, 0, 0.1091], ["C", "6c", 0, 0, 0.3933]], "relaxed_in": "r²SCAN", "starting_structure": "a calculated one from the Materials Project"}, "ground_state": {"method": "r²SCAN", "program": "dft", "energy_above_hull_meV_per_atom": 59, "magnetic_order": "none"}, "notes_on_the_results": {"notes": ["The free electrons' plasma energy is 2.53 eV (3.1 across c and 0.7 along c). The plasmon is given for light polarised across c, where the crystal conducts best. With the transitions between bands, the lowest plasmon lies at 1.64 eV, where that polarisation's ε₁ rises through zero and ε₂, with the free electrons' part, is 1.8. By axis, the lowest plasmons are: 1.64 eV across c and none under 8 eV along c.", "Up to 8 eV, the mean ε₂ of the transitions between bands has a local peak of 14 at 4.8 eV. For light polarised across c, the ε₂ of the transitions between bands is already over 1 at 0.3 eV, the lowest energy that is looked at, so no onset is given. But it falls under 1 higher up. Counting only energies below 5 eV, it stays there longest from 2.01 eV, and that stretch ends at 3.29 eV. It is over 1 at the plasmon, so no clear window, in which it would stay under 1, opens there.", "At 633 nm, by axis, ε is 2.3 + 1.2i across c and 7.9 + 0.24i along c. Depending on the polarisation, it reflects 7% across c and 23% along c, a contrast of 16 points.", "Between 0.5 and 5 eV, a small sphere of it in water absorbs with its most prominent peak at 1.46 eV, where its cross-section for each volume is 31 μm² per μm³ and ε is −2.2 + 2.9i for the polarisation that absorbs most. The sphere's plasmon needs ε₁ near −3.5 and a small ε₂.", "From 0.40 eV to 0.62 eV the crystal is hyperbolic: ε₁ is negative for one polarisation and positive for another, and in both larger in size than ε₂. The loss matters least at 0.52 eV, where ε is −34 + 22i across c and 13 + 8.1i along c. Its lower end is set by the positive ε₁, and just beyond it ε is 8.2 + 8.8i along c. Its upper end is set by the positive ε₁, and just beyond it ε is 13 + 13i along c."]}, "run_times": {"this_property": ["r²SCAN single point with independent-particle optics (14 atoms, 338 k-points, 169-point k-mesh for the optics, 78 bands, k·p interpolation between the k-points): 36 s on 4 vCPUs (AMD EPYC)."]}}